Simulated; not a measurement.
{"film": "amorphous In₂O₃", "defect": "an oxygen vacancy", "series": "Oxygen vacancies in amorphous In₂O₃, from site to site", "method": "Plane-wave PAW DFT in our DFT code, at the one k-point (¼, ¼, ¼) and at the film's own fixed lattice. r²SCAN found the structures, with the middle of a smooth cutoff at 330 eV in the searches and then at 540 eV. HSE06, DD-PBE0 and HISS are single points at those structures, at 510 eV. DD-PBE0 has 1/ε∞ = 0.243 of exact exchange, by the film's calculated ε∞, and HISS is a double range-separated hybrid. An even number of electrons was relaxed without spin, and then tested for a lower magnetic state in r²SCAN, but in the hybrids only at saddles with a narrow gap. \"HSE06, relaxed\" is no single point, but has each structure converged again in HSE06. At each charge DFT relaxed starting structures about the site, and for a full shell that stayed there a learned potential proposed more. The lowest form at the site was taken, which needn't be the lowest in the cell. Where hops were searched, it then settled, step by step, into any lower minimum that it reaches with its electrons kept, either over less than 0.2 eV or, if that minimum is no hop away, by a way no higher than its lowest hop. Values are for the settled form unless they say otherwise. A vacancy lies at that O site of the perfect film which is left over when all O are matched to those by the least movement, so it can move while trapped electrons stay on some of the same metals. An ionised one often settles at another site, and its main level then includes that move. Annealing, which wasn't done, would let an ionised one find lower sites and the glass close up further about it, and so raise its levels. A formation energy has the Fermi level at the conduction edge, counts O from ½O₂ and H from ½H₂ at rest, and has Kumagai and Oba's correction for a charge's images. A level (q/q′) is the Fermi level at which those charges tie. Levels are counted from the same method's conduction edge in the perfect cell, with its atoms at rest, so a negative one is in the gap and a positive one in the band. That edge is at Γ, from a 2×2×2 mesh. Electrons that spread over more than a quarter of the atoms are the band's, and give no value. Atoms' shares and charges, lengths and harmonic wavenumbers are r²SCAN's. A free energy adds the ideal gas and three modes for each atom that comes or goes, and no other change in the film's vibrations or edges. To see whether the glass itself had relaxed, each full shell's form was undone, with any missing O put back in the best of up to 25 holes. A form one hop away wasn't, and may include such a gain. It's the end of one of the lowest few hops, and others may end lower. In, Ga and Zn count as bonded to O within 2.65, 2.35 and 2.5 Å, and to H within 2.45, 2.2 and 2.25. A bond to O is broken or made if it passes that by 0.15 Å on both sides. Coordinates are in Å from the O, the vacant site, the H or the middle of two H.", "film's_making": "The film is modelled by 7 cubic, periodic and stoichiometric cells of 180 atoms, with no surface and no hydrogen of their own. A learned potential cooled each from a melt, at 30 K/ps from 1,900 to 700 K, at no pressure. Most compositions were cooled more slowly, but those like this one then tend to crystallise. 5 more of this film's cells were dropped for beginning to crystallise. r²SCAN relaxed the cells to zero pressure, though a cube keeps a shear stress of about 1 GPa, and aged them: it put a vacancy (neutral, and +2) or a proton at each O, or a hydride beside each metal atom, relaxed, undid that and relaxed again, and kept any form that was over 0.04 eV lower with no O–O or metal–metal bond. A wider search can still find lower ones. A sputtered or ALD film isn't made so, and its structure may differ.", "known_errors": "At 34 sites r²SCAN's search was repeated with twice the effort and another seed. Of their 60 forms, 49 kept their energy within 0.05 eV. Seven came out lower, by up to 0.4 eV (about 30% of r²SCAN's gap), and four higher, by up to 0.75. Forms in five compositions were relaxed again in cells eight times as large, in r²SCAN at the lower cutoff and with no new search. Some bare vacancies then gave their electrons to the band, and fell by 0.4 to 1.5 eV (30% of r²SCAN's gap or more), so the small cell can hold forms that a film wouldn't. They were all three neutral ones whose filled level lay within 0.3 eV of the conduction edge, three of 13 from there to 0.7, and seven of nine at +1 within 0.6, but none of 13 deeper forms. With electrons kept at the defect, 39 levels moved by 0.05 eV (root mean square; 4% of that gap), and 81 formation energies by 0.06, but 20 others, in which more than five atoms move over 0.5 Å, by 0.18 (15%). At the same structures, 16 r²SCAN levels differed in VASP by 0.04 eV, and 40 formation energies by 0.07 (root mean squares; 3 and 5% of the gap). From each method's conduction edge, 29 levels lay on average 0.57 eV higher in r²SCAN than in the RPA with G₀W₀'s edge, and 0.40 higher in HSE06 (19 and 14% of G₀W₀'s gap). DD-PBE0's and HISS's differed from the RPA's by 2 and 5% of it (root mean squares), though their gaps are 17% wider. Where the ionised vacancy barely stays at its site, how far it settles depends on the search. ", "lab_check": "We found no measured thermodynamic level or formation energy of this defect in an amorphous film, so those and their trends with composition are unchecked. In crystalline ZnO, each method makes the vacancy deep, with no stable +1 charge, as is observed. Its filled level's depth there was 32% (1.0 eV) less than its absorption peak's energy in HSE06, which misses our bar of 0.8 eV, and 9 to 11% less in DD-PBE0 and HISS. With no bar set, 53 neutral vacancies' filled levels in amorphous InGaZnO₄ were compared with the mean optical depths of states in two sorts of transistor, which were put down to vacancies only by comparison with DFT. On average HSE06's were 17 and 31% too shallow, DD-PBE0's 36 and 13% too deep, and HISS's within 15%. HSE06's gap of amorphous InGaZnO₄ is 21% under measured ones, and DD-PBE0's and HISS's are 8 to 9% over.", "cell": {"atoms": "In72 O108", "side_Å": 13.44, "film's_density_g/cm³": 6.77}, "site": "cell 4, site 104 (In4), an O that was chosen at random, apart from its cell's others", "that_O_in_the_perfect_film": {"its_metals_(and_how_many_O_each_has)": "In at 2.14 Å (6 O), In at 2.14 Å (5 O), In at 2.21 Å (6 O), In at 2.25 Å (5 O)", "Bader_charge_e": -1.28, "electron's_potential_energy_over_the_mean_at_O_eV": -0.31, "atoms_within_3.5_Å_xyz": "O 0.00 0.00 0.00; In 1.56 -1.16 -0.88; In 0.71 2.02 0.06; In -2.17 -0.38 -0.12; In 0.34 -0.64 2.14; O 1.66 1.01 1.81; O -1.60 -1.39 1.86; O -1.77 -1.56 -1.93; O -1.06 2.76 -0.80; O 1.72 -2.05 1.55; O -2.55 1.11 1.39; O 1.46 -0.14 -2.75; O 0.61 -3.02 -0.85; O 3.44 -0.16 -0.51"}, "cell's_gap_eV": {"r²SCAN": 0.99, "HSE06": 1.93, "DD-PBE0": 2.55, "HISS": 2.83, "HSE06, relaxed": 2.04}, "calculated_static_permittivity_in_the_correction": 15.9, "charges": [{"charge": "+2", "starting_structures": "27, of which 3 went to another place or bonding", "film's_change": {"furthest_move": "O by 1.45 Å", "move_over_0.5_Å": "3 O and 1 In", "bonds_broken": "2 In–O", "bonds_made": "4 In–O"}, "atoms_within_3.5_Å_xyz": "O 1.36 0.42 -1.41; In 0.86 2.06 -0.08; O 1.41 0.83 1.61; In -2.35 -0.44 -0.11; In 1.95 -1.33 -0.48; O -1.49 -1.38 1.77; In 0.34 -0.78 2.57; O -1.68 -1.49 -1.84; O -1.00 2.70 -0.75; O -2.56 1.08 1.33; O 1.67 -2.05 1.60; O 0.65 -2.96 -0.78", "formation_energy_eV": {"r²SCAN": 2.43, "HSE06": 2.35, "DD-PBE0": 2.92, "HISS": 3.28, "HSE06, relaxed": 2.41}, "of_which_the_images'_correction_in_r²SCAN_eV": 0.29, "a_lower_form_one_hop_away": {"hop": "the vacancy moves", "barrier_in_r²SCAN_eV": 0.72, "formation_energy_eV": {"r²SCAN": 1.97, "HSE06": 1.98, "DD-PBE0": 2.55, "HISS": 2.95, "HSE06, relaxed": 2.06}}}, {"charge": "+1", "starting_structures": "4, of which 4 gave electrons to the conduction band", "no_form": "r²SCAN found none here, and the hybrids weren't tried."}, {"charge": "0", "starting_structures": "35, of which 15 gave electrons to the conduction band", "trapped_electrons": {"of_the_highest_filled_level": "In with 5 O has 14% (and gains 0.44 e), In with 4 O has 14% (and gains 0.43 e)", "closest_of_those_metals": "In–In at 3.11 Å, against 3.43 in the perfect film"}, "film's_change": {"furthest_move": "In by 0.41 Å", "bonds_made": "1 In–O"}, "atoms_within_3.5_Å_xyz": "In 0.71 1.86 -0.01; In 1.49 -1.04 -0.84; In -2.31 -0.43 -0.08; O 1.54 0.87 1.80; In 0.41 -0.78 2.51; O -1.49 -1.37 1.81; O -1.71 -1.50 -1.86; O -1.07 2.68 -0.80; O -2.55 1.09 1.37; O 1.74 -2.07 1.56; O 1.41 -0.10 -2.79; O 0.60 -2.96 -0.84", "trapped_electrons'_Kohn–Sham_level_eV": {"r²SCAN": 0.01, "HSE06": -0.3, "DD-PBE0": -0.87, "HISS": -0.61, "HSE06, relaxed": -0.59}, "formation_energy_eV": {"r²SCAN": 3.58, "HSE06": 3.37, "DD-PBE0": 3.39, "HISS": 3.92, "HSE06, relaxed": 3.34}}], "level_(+2/0)_from_the_conduction_edge_eV": {"r²SCAN": 0.58, "HSE06": 0.51, "DD-PBE0": 0.24, "HISS": 0.32, "HSE06, relaxed": 0.47}, "that_level_with_the_lower_forms_one_hop_away_eV": {"r²SCAN": 0.8, "HSE06": 0.69, "DD-PBE0": 0.42, "HISS": 0.48, "HSE06, relaxed": 0.64}, "stable_charge_at_the_conduction_edge,_before_any_hop": {"r²SCAN": "+2", "HSE06": "+2", "DD-PBE0": "+2", "HISS": "+2", "HSE06, relaxed": "+2"}, "those_methods_agree_on_it": true, "notes": ["At charge 0, in r²SCAN, the highest filled level lies over the conduction edge or within 0.3 eV of it, so in a larger cell the band may take its electrons.", "At charge 0, r²SCAN's search found a way under 0.2 eV high on which it gives electrons to the conduction band."], "note_on_the_runs": "A run of rough relaxations has up to four, with the time of all and the steps of the longest.", "run_times": ["rough r²SCAN relaxations of a search, in our DFT code, 27 runs (179 to 180 atoms): 95 to 1,235 s each on 8 vCPUs (AMD EPYC, Intel Xeon).", "relaxations with a learned potential, and not DFT, 2 runs (179 atoms): 9 s each on one shared H100.", "r²SCAN relaxation and single point, in our DFT code, 2 runs (179 atoms): 319 to 367 s each on 8 vCPUs (AMD EPYC).", "single points in HSE06, DD-PBE0, HISS, with the search for lower states, in our DFT code, 3 runs (179 to 180 atoms): 40 to 47 s each on one H200.", "HSE06 relaxation and single point, in our DFT code, 3 runs (179 to 180 atoms): 25 to 34 s each on one H200.", "rough r²SCAN relaxations of a search, in our DFT code (179 atoms): 421 s on 4 vCPUs (AMD EPYC).", "the molecule O₂ in each method, in our DFT code (2 atoms): 53 s on one H200.", "r²SCAN force constants by finite differences, in our DFT code (180 atoms): 326 s on 8 vCPUs (AMD EPYC).", "rough r²SCAN relaxations of a search, in our DFT code (180 atoms): 16 s on one H200.", "r²SCAN relaxation and single point, in our DFT code (180 atoms): 17 s on one H200.", "single points in r²SCAN, HSE06, DD-PBE0, HISS, with the search for lower states, in our DFT code (180 atoms): 139 s on one H200.", "single points in HSE06, with the search for lower states, in our DFT code (180 atoms): 42 s on one H200."]}